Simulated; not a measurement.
{"material": "amorphous SiO₂/largely crystalline HfO₂ with an oxide layer of 75% Mo and 25% Ta", "family": "dipole layers between amorphous silica and largely crystalline hafnia", "design": {"dopant": "Ta", "codopant": "Mo", "share": 75}, "added_cations_1e14_per_cm2": {"Mo": 5.44, "Ta": 1.81}, "method": "Learned potentials made this structure. NEP89 quenched the two films, and PET-MAD relaxed them, and then, with every mass set to 25 u, melted the middle of the stack at 5000 K, held it at 3200 K for 4.5 ps, cooled it to 1400 K in 9 ps and then to 100 K, and relaxed it. r²SCAN at 500 eV (PAW, Γ point, dipole correction) then relaxed it for up to 12 steps, towards 0.12 eV/Å. Atoms tagged 0 stayed where the potentials put them, and those tagged 2 moved as one body. The undoped stacks' and crystalline oxides' values were calculated beforehand in the DFT code, with the same PAW files. A threshold shift is the vacuum step of a blank, which is the same stack with a layer of HfO₂, less this stack's.", "check_against_measurements": "This method missed its check: for six elements, differences between mean shifts were 0.32 V off, where 0.25 was allowed and predicting no change gives 0.44. That supports a large change's direction, and not its size. The other quantities are unchecked. No measured shift was compared for Mo.", "limits": "There is no silicon channel, gate metal or fixed charge, and the layer was put at the interface by hand. The potentials have no explicit long-range electrostatics. PET-MAD's energies favour large dipoles more than r²SCAN's do, so it probably exaggerates differences between layers. The slab's free faces can set its gap. The melt's height is fixed by an assumed volume for each oxide, which the added thickness mostly repeats.", "note": "This is one small glass. Its step scatters from glass to glass by 0.6 to 1.2 V, depending on the layer, so only the mean of many is a prediction. A state's shares are as the DFT code divides it among the atoms, and another division would give other shares.", "zero_of_the_shifts": "The blank only adds HfO₂ to HfO₂, which should shift nothing, yet its vacuum step lies 0.26 ± 0.05 V from that of the stack with no layer, for an unknown cause. So the zero of these shifts is unsure by about that much, and those from the blank were mostly more negative than the measured ones.", "threshold_shift_of_all_cells_V": {"mean": -0.42, "standard_error": 0.08, "cells": 127, "mean_from_the_stack_with_no_layer": -0.156}, "r2SCAN": {"vacuum_step_hafnia_less_silica_eV": -0.389, "slab_gap_eV": 2.027, "highest_filled_state_shares": {"O": 0.95, "Si": 0.0, "Hf": 0.05, "Ta": 0.0, "Mo": 0.0}, "lowest_empty_state_shares": {"O": 0.39, "Si": 0.01, "Hf": 0.03, "Ta": 0.01, "Mo": 0.57}, "threshold_shift_V": -1.238, "largest_force_left_eV_per_angstrom": 0.072, "dopants": {"Mo": {"effective_coordination_number": 3.85, "oxygen_bond_angstrom": 1.774, "share_of_its_oxygens_on_Si": 0.18, "share_of_its_oxygens_on_Hf": 0.32}, "Ta": {"effective_coordination_number": 5.13, "oxygen_bond_angstrom": 1.948, "share_of_its_oxygens_on_Si": 0.1, "share_of_its_oxygens_on_Hf": 0.5}}, "Si_O_Si_bridges": 45, "oxygens_on_one_Si": 6, "O_O_bonds": 0}, "structure_from_the_learned_potentials": {"cell_angstrom": [10.5, 10.5, 31.0], "elements": "O O O Si O Si Si Si O O O O O O Si O Si Si O O O O O O Si O Si O O Si Si Si O Si O O O Si Si O O O O O O O O Si O O O Si O Si O O O O O O Si O Si O Si O Si O Si O Si O O O O O O O Hf O O O O O O Hf Hf Hf O Hf O Hf O O Hf O O O O O O O O O O Hf O O Hf O O O O Hf O Hf Hf O O O O Hf O Hf O O Hf O O O Hf Hf O O Hf Hf Hf Hf O Hf Hf O O Hf O O O O O Ta O O Mo O Mo O O O Ta Mo Mo O Mo O O O O O O O O Mo O O O", "tags": "1010001111111110011110001100010101011111001110111010111000000010011100001121121121221222111112221212112112221122111122222121122111112122222122211111111111111111111111111111111", "positions_angstrom": [[7.828, 4.605, 12.931], [4.009, 0.845, 6.058], [1.123, 0.871, 11.904], [4.506, 9.771, 6.173], [3.148, 3.468, 6.525], [2.521, 4.906, 7.122], [3.326, 4.934, 10.078], [9.127, 2.932, 9.558], [5.424, 9.903, 12.877], [1.129, 3.738, 12.375], [3.217, 0.69, 10.452], [8.564, 6.955, 12.478], [1.865, 5.462, 10.554], [9.712, 5.058, 11.108], [8.405, 2.193, 13.944], [4.399, 2.02, 8.418], [7.486, 9.611, 6.364], [4.156, 1.951, 10.037], [0.203, 1.733, 17.551], [5.519, 1.876, 10.898], [6.224, 7.87, 11.589], [7.993, 0.663, 6.223], [10.472, 0.589, 6.608], [8.596, 8.468, 5.95], [6.202, 9.5, 11.538], [7.141, 5.684, 10.571], [9.773, 7.464, 6.506], [3.448, 8.718, 5.462], [9.188, 4.302, 8.635], [4.08, 9.748, 13.762], [3.411, 1.947, 7.12], [8.279, 5.548, 11.698], [0.634, 7.739, 5.616], [0.393, 2.325, 11.906], [2.069, 1.305, 7.779], [2.876, 9.617, 12.672], [0.675, 6.57, 12.546], [9.995, 7.673, 12.294], [0.754, 5.169, 11.684], [0.001, 2.61, 10.352], [2.666, 6.396, 6.414], [0.243, 10.16, 9.003], [9.852, 8.148, 10.726], [3.454, 3.365, 10.448], [1.85, 4.436, 18.615], [9.349, 5.873, 6.433], [5.559, 9.8, 10.079], [2.204, 10.264, 11.324], [1.683, 8.931, 10.459], [8.902, 1.745, 8.501], [7.451, 0.075, 11.451], [9.834, 4.478, 7.147], [4.512, 5.803, 10.787], [7.009, 1.682, 11.475], [8.418, 0.087, 18.036], [1.863, 9.152, 7.302], [10.144, 7.732, 8.083], [6.03, 9.548, 5.591], [9.42, 3.087, 6.342], [0.948, 4.583, 7.296], [9.185, 1.55, 6.901], [3.348, 5.159, 8.479], [5.853, 6.68, 10.529], [7.209, 9.273, 7.927], [2.166, 7.961, 6.188], [7.059, 2.013, 13.065], [0.279, 8.627, 9.488], [7.913, 2.739, 10.623], [1.078, 0.036, 7.663], [4.611, 9.432, 7.771], [5.838, 8.989, 8.725], [5.655, 7.423, 9.114], [3.417, 5.847, 20.283], [3.558, 2.874, 20.558], [1.578, 4.354, 25.486], [6.177, 9.154, 19.516], [8.793, 10.009, 20.551], [4.017, 0.845, 25.536], [10.054, 0.699, 19.366], [8.512, 7.896, 18.53], [1.614, 2.608, 23.529], [0.252, 9.578, 16.217], [1.577, 0.854, 25.482], [6.83, 7.849, 25.487], [0.355, 0.732, 21.913], [5.455, 4.348, 24.013], [0.207, 4.351, 24.01], [8.123, 6.097, 25.11], [0.966, 4.338, 21.722], [4.175, 0.925, 20.313], [1.379, 7.122, 17.106], [1.711, 6.212, 21.364], [3.83, 7.787, 17.966], [4.02, 4.347, 25.537], [5.455, 0.846, 24.014], [9.268, 0.85, 25.538], [0.54, 9.276, 19.454], [1.616, 9.599, 23.528], [4.807, 1.197, 18.448], [9.271, 4.349, 25.536], [9.618, 5.123, 18.052], [6.346, 7.382, 17.022], [9.586, 2.602, 23.72], [8.803, 0.764, 14.755], [8.085, 7.797, 21.59], [8.121, 9.597, 25.112], [9.591, 9.602, 23.723], [4.338, 2.597, 23.723], [7.05, 9.556, 21.415], [5.353, 3.818, 18.163], [6.865, 6.1, 23.527], [9.589, 6.1, 23.717], [5.628, 7.908, 21.842], [4.858, 4.397, 20.133], [2.904, 7.916, 21.581], [8.847, 4.031, 19.624], [8.12, 2.599, 25.113], [4.34, 9.596, 23.72], [6.866, 9.594, 23.529], [6.83, 4.351, 25.483], [1.579, 7.848, 25.48], [2.026, 8.842, 18.069], [1.616, 6.096, 23.524], [9.581, 7.793, 20.227], [10.056, 8.859, 13.434], [4.34, 6.097, 23.72], [0.204, 0.853, 24.013], [2.93, 0.747, 21.911], [2.8, 10.203, 16.994], [5.441, 4.691, 21.971], [1.756, 9.701, 21.392], [1.531, 2.367, 21.35], [9.271, 7.847, 25.533], [5.692, 0.598, 21.569], [0.207, 7.848, 24.008], [5.458, 7.846, 24.013], [2.871, 6.096, 25.109], [2.87, 2.599, 25.112], [4.02, 7.846, 25.537], [7.044, 6.014, 21.422], [2.871, 9.596, 25.111], [6.863, 2.598, 23.53], [6.827, 0.848, 25.483], [4.431, 7.719, 20.212], [7.039, 4.067, 20.298], [9.957, 2.526, 20.247], [5.659, 9.781, 16.762], [0.765, 6.622, 19.575], [5.841, 2.08, 16.047], [7.275, 9.151, 17.899], [9.609, 2.258, 12.875], [1.0, 1.797, 14.884], [4.745, 7.479, 16.326], [0.408, 7.896, 21.85], [1.287, 2.527, 16.375], [4.001, 0.521, 14.728], [4.267, 5.902, 16.019], [9.227, 6.171, 15.097], [4.397, 0.712, 16.65], [6.612, 3.339, 17.043], [0.839, 5.493, 17.739], [4.169, 8.42, 14.777], [7.792, 5.374, 14.681], [8.173, 8.829, 15.826], [6.575, 6.555, 14.461], [3.014, 2.334, 16.711], [7.976, 2.861, 18.056], [6.955, 4.964, 16.402], [3.276, 9.52, 19.759], [5.856, 6.292, 19.804], [8.204, 3.302, 15.1], [9.495, 9.617, 15.057], [0.926, 4.367, 16.192], [1.596, 1.045, 19.753], [8.969, 5.749, 20.652]]}, "structure_after_r2SCAN": {"cell_angstrom": [10.5, 10.5, 31.0], "elements": "O O O Si O Si Si Si O O O O O O Si O Si Si O O O O O O Si O Si O O Si Si Si O Si O O O Si Si O O O O O O O O Si O O O Si O Si O O O O O O Si O Si O Si O Si O Si O Si O O O O O O O Hf O O O O O O Hf Hf Hf O Hf O Hf O O Hf O O O O O O O O O O Hf O O Hf O O O O Hf O Hf Hf O O O O Hf O Hf O O Hf O O O Hf Hf O O Hf Hf Hf Hf O Hf Hf O O Hf O O O O O Ta O O Mo O Mo O O O Ta Mo Mo O Mo O O O O O O O O Mo O O O", "tags": "1010001111111110011110001100010101011111001110111010111000000010011100001121121121221222111112221212112112221122111122222121122111112122222122211111111111111111111111111111111", "positions_angstrom": [[7.913, 4.539, 12.902], [4.009, 0.845, 6.058], [1.095, 0.821, 11.817], [4.506, 9.771, 6.173], [3.148, 3.468, 6.525], [2.521, 4.906, 7.122], [3.322, 4.93, 10.081], [9.116, 2.934, 9.554], [5.38, 9.896, 12.855], [1.079, 3.693, 12.383], [3.199, 0.682, 10.388], [8.561, 6.945, 12.451], [1.864, 5.435, 10.574], [9.718, 5.06, 11.07], [8.357, 2.134, 13.896], [4.399, 2.02, 8.418], [7.486, 9.611, 6.364], [4.137, 1.949, 10.025], [-0.055, 1.687, 17.378], [5.498, 1.862, 10.873], [6.218, 7.868, 11.584], [7.993, 0.663, 6.223], [10.472, 0.589, 6.608], [8.596, 8.468, 5.95], [6.182, 9.496, 11.533], [7.135, 5.678, 10.581], [9.773, 7.464, 6.506], [3.448, 8.718, 5.462], [9.188, 4.302, 8.635], [3.984, 9.698, 13.652], [3.411, 1.947, 7.12], [8.291, 5.531, 11.692], [0.634, 7.739, 5.616], [0.366, 2.275, 11.883], [2.069, 1.305, 7.779], [2.84, 9.533, 12.522], [0.659, 6.534, 12.563], [9.995, 7.65, 12.295], [0.743, 5.137, 11.691], [-0.009, 2.609, 10.332], [2.666, 6.396, 6.414], [0.243, 10.16, 9.003], [9.894, 8.168, 10.739], [3.44, 3.359, 10.443], [1.717, 4.447, 18.299], [9.349, 5.873, 6.433], [5.547, 9.799, 10.071], [2.182, 10.231, 11.216], [1.731, 8.885, 10.325], [8.902, 1.745, 8.501], [7.436, 0.064, 11.441], [9.834, 4.478, 7.147], [4.508, 5.799, 10.78], [6.986, 1.671, 11.444], [8.161, -0.026, 17.772], [1.863, 9.152, 7.302], [10.144, 7.732, 8.083], [6.03, 9.548, 5.591], [9.42, 3.087, 6.342], [0.948, 4.583, 7.296], [9.185, 1.55, 6.901], [3.348, 5.159, 8.479], [5.85, 6.676, 10.53], [7.209, 9.273, 7.927], [2.166, 7.961, 6.188], [7.003, 2.007, 13.026], [0.284, 8.616, 9.464], [7.891, 2.733, 10.598], [1.078, 0.036, 7.663], [4.611, 9.432, 7.771], [5.838, 8.989, 8.725], [5.655, 7.423, 9.114], [3.049, 5.757, 20.12], [3.17, 2.783, 20.33], [1.175, 4.256, 25.257], [5.864, 9.052, 19.287], [8.414, 9.931, 20.311], [3.614, 0.747, 25.306], [9.725, 0.613, 19.184], [8.201, 7.762, 18.272], [1.21, 2.509, 23.3], [0.058, 9.456, 16.292], [1.174, 0.756, 25.253], [6.427, 7.75, 25.257], [-0.025, 0.618, 21.664], [5.052, 4.25, 23.783], [-0.197, 4.253, 23.781], [7.72, 5.999, 24.881], [0.596, 4.256, 21.471], [3.775, 0.823, 20.098], [1.098, 7.013, 16.817], [1.33, 6.129, 21.143], [3.489, 7.666, 17.78], [3.617, 4.249, 25.307], [5.051, 0.748, 23.784], [8.864, 0.752, 25.309], [0.19, 9.196, 19.255], [1.212, 9.501, 23.299], [4.585, 1.128, 18.29], [8.867, 4.251, 25.307], [9.398, 4.918, 17.889], [6.068, 7.3, 16.801], [9.183, 2.504, 23.491], [8.677, 0.682, 14.688], [7.699, 7.712, 21.324], [7.718, 9.499, 24.882], [9.188, 9.504, 23.493], [3.935, 2.499, 23.494], [6.682, 9.473, 21.199], [5.012, 3.747, 17.964], [6.462, 6.002, 23.298], [9.186, 6.001, 23.488], [5.249, 7.833, 21.621], [4.473, 4.313, 19.919], [2.525, 7.826, 21.389], [8.534, 3.942, 19.468], [7.717, 2.501, 24.884], [3.936, 9.498, 23.491], [6.463, 9.495, 23.3], [6.426, 4.253, 25.254], [1.176, 7.75, 25.251], [1.638, 8.736, 17.839], [1.213, 5.998, 23.295], [9.221, 7.709, 19.992], [10.042, 8.827, 13.447], [3.937, 5.999, 23.491], [-0.199, 0.754, 23.784], [2.56, 0.653, 21.715], [2.595, 10.067, 16.842], [5.064, 4.583, 21.741], [1.39, 9.604, 21.189], [1.175, 2.285, 21.137], [8.868, 7.749, 25.304], [5.29, 0.486, 21.344], [-0.196, 7.75, 23.779], [5.055, 7.748, 23.784], [2.468, 5.998, 24.879], [2.466, 2.5, 24.882], [3.616, 7.748, 25.308], [6.676, 5.916, 21.192], [2.468, 9.497, 24.881], [6.46, 2.499, 23.301], [6.424, 0.75, 25.254], [4.044, 7.626, 20.021], [6.704, 4.019, 20.095], [9.649, 2.437, 20.064], [5.411, 9.712, 16.576], [0.462, 6.57, 19.298], [5.622, 2.004, 15.873], [6.977, 9.062, 17.71], [9.561, 2.166, 12.819], [0.832, 1.57, 14.749], [4.445, 7.4, 16.178], [0.022, 7.789, 21.618], [1.046, 2.425, 16.194], [3.792, 0.481, 14.58], [4.02, 5.827, 15.782], [9.118, 6.13, 15.152], [4.134, 0.639, 16.508], [6.326, 3.235, 16.933], [0.576, 5.402, 17.482], [3.994, 8.348, 14.609], [7.732, 5.278, 14.668], [7.994, 8.726, 15.617], [6.524, 6.415, 14.284], [2.772, 2.246, 16.58], [7.65, 2.701, 17.97], [6.771, 4.846, 16.298], [2.918, 9.426, 19.554], [5.472, 6.207, 19.593], [8.172, 3.22, 15.063], [9.367, 9.55, 15.033], [0.651, 4.23, 15.934], [1.274, 0.95, 19.543], [8.644, 5.684, 20.435]]}, "run_times": ["melt and quench of 2 cells with the learned potential PET-MAD, 64 runs (175 atoms): 2,414 to 6,155 s each on 4 vCPUs (AMD EPYC, Intel Xeon).", "r²SCAN relaxation, 128 runs (175 atoms): 132 to 1,248 s each on 16 vCPUs (AMD EPYC, Intel Xeon).", "HSE06 single point, 4 runs (175 atoms): 655 to 1,782 s each on 16 vCPUs (AMD EPYC, Intel Xeon)."]}